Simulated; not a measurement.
{"material": "amorphous SiO₂/largely crystalline HfO₂ with an oxide layer of 50% Pm and 50% Zr, at 3.6×10¹⁴ cations/cm²", "family": "thinner and thicker dipole layers between amorphous silica and largely crystalline hafnia", "design": {"dopant": "Pm", "codopant": "Zr", "share": 50, "cations": 4}, "added_cations_1e14_per_cm2": {"Pm": 1.81, "Zr": 1.81}, "method": "Learned potentials made this structure. NEP89 quenched the two films, and PET-MAD relaxed them, and then, with every mass set to 25 u, melted the middle of the stack at 5000 K, held it at 3200 K for 4.5 ps, cooled it to 1400 K in 9 ps and then to 100 K, and relaxed it. r²SCAN in our DFT code at 500 eV (PAW, Γ point, dipole correction) then relaxed it for up to 12 steps, towards 0.12 eV/Å. Atoms tagged 0 stayed where the potentials put them, and those tagged 2 moved as one body. The undoped stacks' and crystalline oxides' values were calculated beforehand in our DFT code, with the same PAW files. A threshold shift is the vacuum step of a blank, which is the same stack with a layer of HfO₂, less this stack's. The learned potential is poor for open 4f shells, so it melted La in place of Pm, and only the DFT relaxation tells the two apart. There Pm is trivalent, with its 4f electrons held in the core, so their levels are left out of the gap. The blank's layer has as many cations as this one. What HSE06 adds to the blank is taken from a blank with eight. No cell was tested for whether bonds still join the silica to the hafnia.", "check_against_measurements": "At this dose the method failed its check. With La, Al and Y, mean shifts from the blank were 0.165 V off, where predicting no shift gives 0.166, though the three came out in the measured order. From the stack with no layer, which wasn't the check's zero, they were 0.05 V off. The measured values were interpolated or scaled from other doses, and the other elements and quantities are unchecked at this one. No measured shift was compared for Pm. No measured shift was compared for Zr.", "limits": "There is no silicon channel, gate metal or fixed charge, and the layer was put at the interface by hand. The potentials have no explicit long-range electrostatics. PET-MAD's energies favour large dipoles more than r²SCAN's do, so it probably exaggerates differences between layers. The slab's free faces can set its gap. The melt's height is fixed by an assumed volume for each oxide, which the added thickness mostly repeats.", "note": "This is one small glass. Its step scatters from glass to glass by 0.6 to 1.2 V, depending on the layer, so only the mean of many is a prediction. A state's shares are as our DFT code divides it among the atoms, and another division would give other shares.", "caution": "Some of these results are doubtful; see the notes after them.", "zero_of_the_shifts": "The blank only adds HfO₂ to HfO₂, which should shift nothing, yet its vacuum step lies 0.21 ± 0.05 V from that of the stack with no layer, for an unknown cause. So the zero of these shifts is unsure by about that much, and those from the blank were mostly more negative than the measured ones.", "threshold_shift_of_all_cells_V": {"mean": -0.258, "standard_error": 0.069, "cells": 127, "mean_from_the_stack_with_no_layer": -0.045}, "r2SCAN": {"vacuum_step_hafnia_less_silica_eV": -0.893, "slab_gap_eV": 3.759, "highest_filled_state_shares": {"Si": 0.0, "O": 0.95, "Hf": 0.05, "Zr": 0.0, "Pm": 0.0}, "lowest_empty_state_shares": {"Si": 0.01, "O": 0.34, "Hf": 0.07, "Zr": 0.58, "Pm": 0.01}, "threshold_shift_V": -1.323, "largest_force_left_eV_per_angstrom": 0.087, "dopants": {"Pm": {"effective_coordination_number": 4.51, "oxygen_bond_angstrom": 2.328, "share_of_its_oxygens_on_Si": 0.5, "share_of_its_oxygens_on_Hf": 0.5}, "Zr": {"effective_coordination_number": 4.92, "oxygen_bond_angstrom": 2.078, "share_of_its_oxygens_on_Si": 0.33, "share_of_its_oxygens_on_Hf": 0.67}}, "Si_O_Si_bridges": 39, "oxygens_on_one_Si": 18, "O_O_bonds": 0}, "structure_from_the_learned_potentials": {"cell_angstrom": [10.5, 10.5, 28.0], "elements": "Si O Si Si Si O O Si O O Si O O O O O Si O Si O O O O Si O Si Si O O O O Si O O O Si Si Si O O O Si Si Si Si O Si O O O O O O Si O O Si O O O O O O O O O Si O O Si O O Hf Hf O O O O Hf O Hf O O O O O O O Hf O O O O Hf Hf O O O Hf Hf O O Hf Hf O O O Hf O O O O O O O Hf Hf O Hf O O O O O O O O Hf O Hf O Hf Hf O O Hf O Hf O Hf O Hf Hf O O O O O Zr O Pm Pm O O Zr", "tags": "00010100000110000111010101100011010000111011011010101100001101001110101121222121112211121121222212212221221122112221221111221112121121122122111111111111111", "positions_angstrom": [[4.517, 4.554, 6.232], [3.075, 4.313, 6.925], [4.161, 9.939, 6.249], [5.425, 4.834, 13.781], [8.043, 7.101, 6.314], [4.132, 0.315, 10.283], [4.951, 3.144, 5.575], [3.866, 0.668, 8.73], [1.1, 3.578, 8.592], [8.564, 9.489, 8.68], [5.426, 1.963, 6.592], [6.385, 8.723, 10.069], [2.919, 0.751, 12.528], [9.339, 2.092, 8.32], [1.422, 2.11, 6.484], [8.844, 5.83, 5.718], [1.598, 0.598, 7.065], [2.518, 7.618, 12.024], [4.416, 0.608, 11.865], [1.106, 9.275, 14.613], [9.036, 8.365, 6.376], [6.811, 3.473, 10.342], [6.899, 2.22, 7.158], [9.164, 0.533, 12.17], [2.257, 0.732, 8.543], [6.561, 4.969, 10.888], [7.56, 9.769, 9.932], [7.51, 6.721, 7.812], [4.508, 1.939, 7.946], [8.569, 0.456, 6.423], [1.087, 5.426, 11.694], [4.392, 8.737, 17.831], [5.689, 4.797, 7.338], [8.201, 1.82, 11.884], [2.621, 10.382, 6.029], [6.006, 6.187, 8.111], [9.541, 4.578, 6.433], [8.461, 1.982, 6.938], [6.915, 5.396, 14.258], [5.804, 5.892, 9.72], [8.468, 9.804, 11.348], [9.264, 9.726, 7.213], [5.487, 1.904, 15.098], [0.404, 3.979, 11.786], [1.624, 3.633, 7.039], [5.107, 9.872, 12.658], [1.472, 1.496, 12.573], [5.227, 0.574, 5.777], [7.896, 5.679, 11.402], [0.638, 4.596, 6.174], [10.06, 3.784, 13.165], [5.017, 7.252, 7.39], [10.263, 7.33, 12.853], [1.302, 6.771, 12.6], [9.304, 4.631, 8.067], [4.519, 5.859, 5.24], [5.155, 7.275, 5.763], [0.322, 10.137, 7.258], [6.966, 0.819, 9.836], [1.534, 6.441, 14.227], [6.736, 7.377, 5.38], [8.67, 7.129, 16.817], [4.384, 8.617, 5.342], [4.37, 9.854, 7.888], [5.456, 5.028, 12.122], [9.919, 3.64, 10.536], [6.864, 1.977, 10.967], [8.979, 3.137, 5.917], [9.637, 9.404, 16.463], [10.008, 3.449, 8.952], [5.47, 1.843, 11.82], [6.64, 7.785, 12.886], [3.725, 2.945, 21.239], [10.368, 7.626, 15.19], [8.968, 1.534, 20.754], [3.727, 1.572, 22.714], [1.978, 4.063, 20.937], [8.596, 3.841, 16.619], [0.226, 2.948, 21.235], [5.73, 2.204, 16.672], [5.595, 1.583, 18.543], [1.746, 0.478, 16.592], [5.474, 1.534, 20.753], [3.723, 6.832, 22.684], [3.422, 8.11, 18.992], [10.055, 2.023, 16.357], [3.279, 5.581, 17.838], [1.98, 9.319, 20.925], [5.36, 5.83, 18.481], [7.369, 5.528, 18.457], [7.226, 4.393, 22.758], [1.332, 7.066, 16.619], [3.722, 4.39, 22.76], [0.228, 8.203, 21.206], [5.474, 5.541, 22.323], [8.974, 4.06, 20.943], [7.824, 0.59, 17.912], [3.731, 9.629, 22.744], [8.978, 0.278, 22.331], [1.691, 6.758, 18.63], [5.473, 4.06, 20.947], [0.228, 4.393, 22.752], [7.228, 8.199, 21.21], [10.424, 0.337, 15.347], [0.225, 6.832, 22.677], [5.471, 6.788, 20.731], [4.915, 10.225, 18.151], [8.803, 2.324, 18.142], [5.483, 9.317, 20.928], [1.978, 6.792, 20.727], [0.233, 0.727, 11.816], [1.052, 1.638, 14.133], [7.223, 1.575, 22.715], [0.23, 9.63, 22.744], [0.227, 1.574, 22.704], [9.115, 6.601, 18.763], [3.73, 8.2, 21.207], [7.223, 6.833, 22.686], [7.556, 5.46, 16.284], [3.969, 2.688, 18.987], [1.598, 4.13, 15.886], [1.641, 2.917, 11.833], [8.97, 6.789, 20.728], [7.232, 9.63, 22.749], [7.121, 2.858, 19.099], [0.163, 7.996, 19.087], [8.554, 8.207, 14.402], [1.977, 5.541, 22.316], [5.617, 5.164, 16.662], [7.223, 2.946, 21.24], [9.392, 5.684, 14.896], [8.277, 6.627, 13.133], [8.975, 5.54, 22.318], [0.228, 5.415, 18.596], [7.718, 8.234, 19.072], [5.48, 0.278, 22.332], [1.981, 1.536, 20.752], [7.785, 9.156, 17.324], [8.978, 9.318, 20.926], [1.981, 0.278, 22.329], [6.521, 9.187, 15.792], [7.009, 9.57, 13.968], [2.868, 10.109, 15.295], [5.596, 7.64, 17.783], [6.62, 1.022, 14.4], [0.046, 2.633, 19.029], [9.026, 0.177, 13.762], [5.304, 3.319, 14.282], [10.255, 3.778, 15.142], [4.18, 5.713, 14.304], [1.955, 2.519, 17.894], [4.807, 7.79, 11.422], [3.644, 8.659, 16.373], [4.069, 1.105, 15.034], [2.778, 5.788, 15.76]]}, "structure_after_r2SCAN": {"cell_angstrom": [10.5, 10.5, 28.0], "elements": "Si O Si Si Si O O Si O O Si O O O O O Si O Si O O O O Si O Si Si O O O O Si O O O Si Si Si O O O Si Si Si Si O Si O O O O O O Si O O Si O O O O O O O O O Si O O Si O O Hf Hf O O O O Hf O Hf O O O O O O O Hf O O O O Hf Hf O O O Hf Hf O O Hf Hf O O O Hf O O O O O O O Hf Hf O Hf O O O O O O O O Hf O Hf O Hf Hf O O Hf O Hf O Hf O Hf Hf O O O O O Zr O Pm Pm O O Zr", "tags": "00010100000110000111010101100011010000111011011010101100001101001110101121222121112211121121222212212221221122112221221111221112121121122122111111111111111", "positions_angstrom": [[4.517, 4.554, 6.232], [3.075, 4.313, 6.925], [4.161, 9.939, 6.249], [5.542, 5.053, 13.704], [8.043, 7.101, 6.314], [4.115, 0.316, 10.271], [4.951, 3.144, 5.575], [3.866, 0.668, 8.73], [1.1, 3.578, 8.592], [8.564, 9.489, 8.68], [5.426, 1.963, 6.592], [6.372, 8.804, 10.067], [2.94, 0.791, 12.514], [9.339, 2.092, 8.32], [1.422, 2.11, 6.484], [8.844, 5.83, 5.718], [1.598, 0.598, 7.065], [2.659, 7.686, 11.914], [4.436, 0.629, 11.826], [1.19, 9.464, 14.416], [9.036, 8.365, 6.376], [6.787, 3.559, 10.286], [6.899, 2.22, 7.158], [9.206, 0.683, 12.086], [2.257, 0.732, 8.543], [6.619, 5.065, 10.831], [7.551, 9.834, 9.909], [7.51, 6.721, 7.812], [4.508, 1.939, 7.946], [8.569, 0.456, 6.423], [1.199, 5.523, 11.498], [4.53, 9.069, 17.572], [5.689, 4.797, 7.338], [8.225, 1.944, 11.765], [2.621, 10.382, 6.029], [6.006, 6.187, 8.111], [9.541, 4.578, 6.433], [8.461, 1.982, 6.938], [7.057, 5.539, 14.14], [5.801, 5.975, 9.707], [8.458, 9.925, 11.334], [9.264, 9.726, 7.213], [5.618, 2.108, 14.894], [0.514, 4.086, 11.683], [1.624, 3.633, 7.039], [5.081, 9.89, 12.644], [1.517, 1.609, 12.447], [5.227, 0.574, 5.777], [7.98, 5.753, 11.287], [0.638, 4.596, 6.174], [10.23, 3.964, 13.096], [5.017, 7.252, 7.39], [10.405, 7.44, 12.685], [1.427, 6.838, 12.453], [9.304, 4.631, 8.067], [4.519, 5.859, 5.24], [5.155, 7.275, 5.763], [0.322, 10.137, 7.258], [6.971, 0.884, 9.764], [1.625, 6.444, 14.066], [6.736, 7.377, 5.38], [8.78, 7.369, 16.61], [4.384, 8.617, 5.342], [4.37, 9.854, 7.888], [5.519, 5.231, 12.049], [9.941, 3.686, 10.524], [6.862, 2.054, 10.887], [8.979, 3.137, 5.917], [9.736, 9.586, 16.279], [10.008, 3.449, 8.952], [5.468, 1.876, 11.729], [6.727, 7.867, 12.794], [3.866, 3.319, 20.992], [10.488, 7.824, 14.993], [9.109, 1.908, 20.506], [3.868, 1.946, 22.466], [2.119, 4.436, 20.69], [8.812, 4.08, 16.532], [0.367, 3.322, 20.987], [5.998, 2.463, 16.426], [5.738, 1.911, 18.299], [1.886, 0.646, 16.38], [5.614, 1.908, 20.506], [3.864, 7.206, 22.437], [3.529, 8.528, 18.746], [10.224, 2.216, 16.256], [3.457, 5.963, 17.686], [2.121, 9.693, 20.678], [5.504, 6.152, 18.312], [7.513, 5.834, 18.294], [7.366, 4.767, 22.51], [1.5, 7.302, 16.385], [3.863, 4.764, 22.512], [0.37, 8.576, 20.958], [5.614, 5.914, 22.076], [9.115, 4.434, 20.695], [7.984, 0.83, 17.741], [3.872, 10.002, 22.496], [9.119, 0.652, 22.084], [1.836, 7.128, 18.404], [5.614, 4.434, 20.7], [0.368, 4.767, 22.505], [7.369, 8.573, 20.962], [10.539, 0.526, 15.231], [0.366, 7.206, 22.43], [5.612, 7.161, 20.484], [5.066, 10.555, 17.89], [8.979, 2.545, 18.032], [5.624, 9.691, 20.681], [2.119, 7.166, 20.48], [0.27, 0.856, 11.69], [1.134, 1.823, 13.998], [7.364, 1.948, 22.467], [0.371, 10.004, 22.496], [0.368, 1.948, 22.457], [9.275, 6.906, 18.547], [3.87, 8.574, 20.96], [7.364, 7.207, 22.438], [7.704, 5.654, 16.163], [4.088, 2.984, 18.698], [1.794, 4.256, 15.887], [1.742, 3.003, 11.676], [9.11, 7.163, 20.481], [7.373, 10.003, 22.501], [7.269, 3.169, 18.868], [0.295, 8.359, 18.838], [8.691, 8.388, 14.168], [2.118, 5.914, 22.069], [5.755, 5.411, 16.518], [7.364, 3.32, 20.993], [9.507, 5.868, 14.762], [8.408, 6.746, 12.996], [9.116, 5.914, 22.071], [0.395, 5.772, 18.426], [7.837, 8.535, 18.873], [5.621, 0.652, 22.085], [2.122, 1.91, 20.504], [7.876, 9.412, 17.131], [9.119, 9.691, 20.679], [2.122, 0.652, 22.082], [6.641, 9.402, 15.588], [7.111, 9.708, 13.774], [2.986, 10.341, 14.986], [5.725, 7.962, 17.588], [6.67, 1.182, 14.131], [0.246, 2.966, 18.83], [9.112, 0.381, 13.678], [5.378, 3.522, 14.097], [10.448, 3.993, 15.082], [4.339, 5.994, 14.202], [2.085, 2.542, 17.727], [4.918, 7.793, 11.453], [3.801, 8.966, 16.109], [4.168, 1.38, 14.925], [2.917, 5.953, 15.639]]}, "notes_on_the_results": {"known_limit": "Where our DFT code holds a lanthanide's 4f shell in the core, it uses pslibrary's PAW files with an added f projector. That projector was set by agreement with VASP, so a repeat in VASP isn't wholly independent. "}, "run_times": ["melt and quench of 2 cells with the learned potential PET-MAD, 64 runs (155 atoms): 2,363 to 4,359 s each on 4 vCPUs (AMD EPYC, Intel Xeon).", "r²SCAN relaxation in our DFT code, 127 runs (155 atoms): 109 to 729 s each on 16 vCPUs (AMD EPYC, Intel Xeon).", "HSE06 single point in our DFT code, 4 runs (155 atoms): 402 to 594 s each on 16 vCPUs (AMD EPYC)."]}